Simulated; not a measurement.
{"formula": "Rb3BAs2", "space_group": "C2/c", "property": "effective masses", "method": {"name": "r²SCAN+rVV10 without spin–orbit coupling or phonons, as the bare bands' conductivity masses, averaged over each edge's carriers at 300 K", "program": "The DFT code and BoltzTraP2 26.3.1", "known_error": "In our tests against HSE06 with spin–orbit coupling, r²SCAN's mean masses were 8% off for the electrons of 12 semiconductors and 13% off for the holes of nine, which were mostly too light."}, "notes": ["A carrier's mass is the harmonic mean over directions.", "The distance to the next band is the least at one k-point, among the states within 0.1 eV of the edge.", "Coordinates of k are in the reciprocal axes of the conventional cell.", "The remaining notes are on the crystal's structure and ground state.", "The gap in r²SCAN+rVV10 is typically 20 to 30% too narrow, by our tests."], "structure": {"cell": {"a": 9.693, "b": 9.356, "c": 9.621, "beta": 111.25}, "sites": [["Rb", "4e", 0, 0.1502, 0.25], ["Rb", "8f", 0.2058, 0.447, 0.9833], ["B", "4e", 0, 0.7833, 0.25], ["As", "8f", 0.126, 0.2201, 0.6421]], "relaxed_in": "r²SCAN+rVV10", "starting_structure": "a calculated one from the Materials Project"}, "values": {"electron_mass_mₑ": 0.53, "electron_masses_by_direction_mₑ": {"at 4° from the normal to the ab plane": 0.48, "at 4° from a": 0.54, "along b": 0.57}, "electron_density_of_states_mass_mₑ": 0.53, "effective_density_of_conduction_states_at_300_K_per_cm3": 9.6e+18, "conduction_bottom_at": "Γ", "distance_to_the_next_conduction_band_eV": 0.71, "hole_mass_mₑ": 2.2, "hole_masses_by_direction_mₑ": {"at 10° from a": 1.7, "at 10° from the normal to the ab plane": 2.1, "along b": 3.0}, "hole_density_of_states_mass_mₑ": 2.8, "effective_density_of_valence_states_at_300_K_per_cm3": 1.2e+20, "valence_top_at": "zone-boundary point k = (0, 1, 0)", "distance_to_the_next_valence_band_eV": 0.0}, "ground_state": {"method": "r²SCAN+rVV10", "program": "dft", "energy_above_hull_meV_per_atom": 0, "magnetic_order": "none"}, "run_times": {"this_property": ["r²SCAN+rVV10 single point with band energies, 5 runs (12 atoms, 30 k-points): from 9 s (bands at 44 k-points) to 28 s (bands at 286 k-points) on 16 vCPUs (AMD EPYC), summing to 1.7 min.", "BoltzTraP2, band interpolation and Boltzmann transport (12 atoms, 6 bands, 560 irreducible k-points): 4 s on 4 vCPUs (AMD EPYC).", "Together these used 27 vCPU-minutes."]}}